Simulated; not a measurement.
{"formula": "Rb2NaInI4", "space_group": "P2/m", "property": "relaxed structure and formation energy", "method": {"name": "r²SCAN+rVV10", "program": "our DFT code"}, "notes": ["A learned potential took the relaxation's first steps, and DFT finished it. No distortion of lower symmetry was looked for, except any that an order of spins or orbitals brings, so the crystal may be unstable against one.", "The values with spin–orbit coupling rest on a further run, with no atom moved. All the others leave it out. In our tests on six compounds, our DFT code and VASP differed by 0.01 eV per atom on average in the coupling's effect on the formation energy.", "The hull is built from a list of measured and predicted phases of these elements, in the same method. Most of those were relaxed by a learned potential and then loosely by DFT, which in a few left the potential's cell as it was.", "A label such as Rb1 counts that element's sites, in the structure's order.", "The formation energy is relative to bcc Rb, bcc Na, fcc In and solid I₂.", "Our list of phases has no other structure of this formula, so none was compared.", "The gap of a halide in r²SCAN+rVV10 is typically 25 to 35% too narrow, by our tests."], "structure": {"cell": {"a": 8.558, "b": 4.914, "c": 8.619, "beta": 109.07}, "sites": [["Rb", "1a", 0, 0, 0], ["Rb", "1f", 0, 0.5, 0.5], ["Na", "1e", 0.5, 0.5, 0], ["In", "1g", 0.5, 0, 0.5], ["I", "2m", 0.2783, 0, 0.7702], ["I", "2n", 0.2723, 0.5, 0.2446]], "relaxed_in": "r²SCAN+rVV10", "before_relaxation": {"source": "a calculated one from the Alexandria database", "space_group": "P2/m", "cell": {"a": 8.738, "b": 5.038, "c": 8.778, "beta": 109.24}, "sites": [["Rb", "1a", 0, 0, 0], ["Rb", "1f", 0, 0.5, 0.5], ["Na", "1e", 0.5, 0.5, 0], ["In", "1g", 0.5, 0, 0.5], ["I", "2m", 0.2779, 0, 0.7692], ["I", "2n", 0.2728, 0.5, 0.2454]]}}, "values": {"formation_energy_eV_per_atom": -1.315, "energy_above_hull_meV_per_atom": 38, "cohesive_energy_eV_per_atom": 2.72, "band_gap_eV": 2.97, "gap_is_direct": false, "least_direct_gap_eV": 3.12, "density_g_per_cm3": 3.96, "volume_Å3_per_atom": 42.82, "magnetic_order": "none", "formation_energy_with_spin_orbit_eV_per_atom": -1.301, "band_gap_with_spin_orbit_eV": 2.89, "least_direct_gap_with_spin_orbit_eV": 3.04, "dimensions_of_bonding": 3, "is_polar": false, "nearest_neighbours_Å": {"Na–I": 3.3, "In–I": 3.45, "Rb–I": 3.56}, "neighbours": {"Rb1": "6 I at 3.56 Å [RbI₆ octahedron, angles 84 to 96°]", "Rb2": "6 I (4 at 3.68 and 2 at 3.69 Å) [RbI₆ octahedron, angles 84 to 96°]", "Na": "6 I (2 at 3.30 and 4 at 3.33 Å) [NaI₆ octahedron, angles 85 to 95°]", "In": "6 I at 3.45 Å [InI₆ octahedron, angles 84 to 96°]", "I1": "2 Na at 3.33 Å, 1 In at 3.45 Å and 3 Rb (1 at 3.56 and 2 at 3.68 Å)", "I2": "1 Na at 3.30 Å, 2 In at 3.45 Å and 3 Rb (2 at 3.56 and 1 at 3.69 Å)"}, "lowest_mixture_of_other_formulas": [{"formula": "RbI", "space_group": "Fm-3m", "share_of_atoms": 0.5, "formation_energy_eV_per_atom": -1.71, "structure_is_from": "the Materials Project"}, {"formula": "InI", "space_group": "Cmcm", "share_of_atoms": 0.25, "formation_energy_eV_per_atom": -0.522, "structure_is_from": "the Materials Project"}, {"formula": "NaI", "space_group": "Fm-3m", "share_of_atoms": 0.25, "formation_energy_eV_per_atom": -1.472, "structure_is_from": "the Materials Project"}], "energy_above_that_mixture_meV_per_atom": 38}, "notes_on_the_results": {"notes": ["Through its 6 I, Na shares edges with 2 Na and 4 In. Through its 6 I, In shares edges with 4 Na and 2 In. That count leaves out Rb.", "No moments survive from a start with parallel spins.", "The band gap is indirect, from the zone-boundary point k = (0, 0, 0.5) to the zone-boundary point k = (0.5, 0, 0). The least direct gap lies at the zone-boundary point k = (0.5, 0, 0). Here k is in the reciprocal axes of the conventional cell."], "on_the_method": {"known_error": "On compounds with a large volume per atom in our tests, it missed measured formation enthalpies by 0.06 eV per atom and volumes by 1.7% on average. Its competing phases and elements may have used any of our builds. Put on one zero, their energies agreed within 0.13 meV per atom in nine of ten, but about one magnetic run in fifty ended in another state."}}, "run_times": {"relaxation_and_ground_state": ["The learned potential PET-MAD, first guess at the structure, which DFT may not use (8 atoms): 19 s on 4 vCPUs (AMD EPYC).", "Our DFT code, r²SCAN+rVV10 single point, 2 runs (8 atoms): 7 s (16 k-points) and 8 s (32 k-points, spin-polarised) on 4 vCPUs.", "Our DFT code, r²SCAN+rVV10 relaxation, 2 runs (8 atoms): 8 s (32 k-points, 5 steps) and 11 s (120 k-points, 2 steps) on 16 vCPUs (Intel Xeon).", "Our DFT code, r²SCAN+rVV10 single point with band energies, 2 runs (8 atoms, 32 k-points): 9 s (bands at 70 k-points) and 14 s (bands at 61 k-points) on 16 vCPUs (Intel Xeon).", "Our DFT code, r²SCAN+rVV10 single point with band energies (8 atoms, 32 k-points, bands at 15 k-points): 9 s on 4 vCPUs (AMD EPYC).", "Our DFT code, r²SCAN+rVV10+SOC single point with band energies (8 atoms, 16 k-points, bands at 12 k-points): 12 s on 16 vCPUs (Intel Xeon).", "Together these used 17 vCPU-minutes."]}}